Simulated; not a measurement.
{"material": "amorphous Mg₀.₉La₀.₁O₁.₀₅ on Ge", "family": "amorphous insulators on silicon, germanium and other cubic channels", "design": {"channel": "Ge", "host": "Mg", "guest": "La", "share": 0.1, "nitrogen": 0}, "what": "one cell of amorphous Mg₀.₉La₀.₁O₁.₀₅", "formula": "La6Mg55O64", "method": "Quenched from the melt with the learned potential PET-MAD, which also gave the vibrations, and relaxed with its cell in r²SCAN (our DFT code). The gap with vibrations is from one snapshot, so its difference from the gap at rest is noisy. A gap is at Γ. It passes over one filled level for every 20 anions, and up to as many empty ones that are spread over fewer than ten atoms. The optical permittivity is from r²SCAN in VASP.", "check_against_measurements": {"summary": "This method failed its check, against internal photoemission from one group on 12 channels and photoemission from seven groups on silicon. Between channels, a change in the insulator's conduction edge over the channel's valence edge was 0.68 eV off (root mean square), where 0.5 was allowed and predicting no change gives 0.70. A change of insulator was 0.69 eV off for electrons, against 0.64, and 0.87 for holes, against 0.92. Without silica, both were about twice as far off as predicting no change. Against internal photoemission, the conduction edges of insulators other than silica lay 0.5 eV too low on silicon, on average, and 0.5 eV too high on germanium. Barriers for holes were 0.7 eV too high on average, and Al₂O₃'s and HfO₂'s on silicon 0.9 to 2.3 eV too high. Nine of the alloy channels weren't compared, SiGe among them. The channel's gap, which the barrier for electrons subtracts, is unchecked, as are the density, the permittivity and the bonds.", "properties": {}}, "caveats": ["By our own rule, a cell is partly crystallised if its cations' strongest Bragg peak is over half a perfect crystal's. Glassy ones have 0.15 to 0.4 of it, and some lie between.", "The hybrid's gaps of these glasses can miss those of real films by about 2 eV either way. Silica's is 9.9 eV against a measured 8.9 (Afanas'ev and Stesmans, 2000)."], "quench_ps": 14.1, "partly_crystallised": false, "density_g_cm3": 3.458, "optical_permittivity_zz": 3.083, "gap_ev": {"r2scan": 3.757, "hse06": 4.687, "dielectric_dependent_pbe0": 6.106, "dielectric_dependent_pbe0_with_vibrations": 5.881}, "cations": {"La": {"anions_around": 6.667, "median_bond_angstrom": 2.478}, "Mg": {"anions_around": 4.455, "median_bond_angstrom": 2.009}}, "largest_force_left_ev_angstrom": 0.019, "structure_from_learned_potential": {"lattice_angstrom": [[11.562, 0.0, 0.0], [0.0, 11.562, 0.0], [0.0, 0.0, 11.562]], "sites_fractional": [["Mg", 0.8429, 0.9349, 0.7335], ["O", 0.955, 0.06, 0.4858], ["O", 0.4333, 0.3797, 0.6195], ["O", 0.0067, 0.6111, 0.7757], ["O", 0.153, 0.9955, 0.9559], ["O", 0.3032, 0.7544, 0.3655], ["O", 0.4535, 0.146, 0.0318], ["Mg", 0.3104, 0.5943, 0.4351], ["O", 0.1641, 0.4402, 0.6923], ["Mg", 0.0189, 0.9673, 0.3548], ["O", 0.3893, 0.0559, 0.3042], ["O", 0.6353, 0.0177, 0.1917], ["O", 0.6761, 0.4099, 0.4896], ["O", 0.3751, 0.9139, 0.0365], ["Mg", 0.6867, 0.2532, 0.4409], ["O", 0.5152, 0.6536, 0.086], ["Mg", 0.7614, 0.0352, 0.9569], ["Mg", 0.425, 0.2589, 0.5002], ["Mg", 0.4041, 0.6842, 0.2197], ["Mg", 0.9145, 0.2246, 0.4754], ["O", 0.4575, 0.1339, 0.6126], ["Mg", 0.3896, 0.7641, 0.6637], ["Mg", 0.5983, 0.5093, 0.0638], ["Mg", 0.1819, 0.8789, 0.7989], ["Mg", 0.0622, 0.0427, 0.6117], ["Mg", 0.603, 0.447, 0.8389], ["Mg", 0.2159, 0.8723, 0.0705], ["Mg", 0.8943, 0.8328, 0.179], ["O", 0.8687, 0.3843, 0.7402], ["Mg", 0.8918, 0.2516, 0.0181], ["Mg", 0.2373, 0.8486, 0.5057], ["Mg", 0.9768, 0.4779, 0.6449], ["Mg", 0.781, 0.5367, 0.4566], ["O", 0.45, 0.5598, 0.3382], ["Mg", 0.7933, 0.0961, 0.2019], ["Mg", 0.8833, 0.5985, 0.1824], ["La", 0.0035, 0.7502, 0.5933], ["O", 0.8297, 0.8556, 0.5804], ["O", 0.8167, 0.7844, 0.8166], ["O", 0.3669, 0.348, 0.2016], ["Mg", 0.1496, 0.3456, 0.5403], ["O", 0.9256, 0.6715, 0.0225], ["La", 0.3873, 0.7161, 0.9457], ["O", 0.6474, 0.4664, 0.2144], ["Mg", 0.2462, 0.3716, 0.3199], ["O", 0.1364, 0.0651, 0.2933], ["La", 0.7005, 0.708, 0.6635], ["O", 0.6195, 0.9401, 0.9475], ["O", 0.7623, 0.7271, 0.204], ["O", 0.8056, 0.2257, 0.3212], ["Mg", 0.1618, 0.5752, 0.8328], ["Mg", 0.4961, 0.715, 0.4489], ["O", 0.3501, 0.9551, 0.7929], ["Mg", 0.5541, 0.0968, 0.3152], ["La", 0.3186, 0.3771, 0.0013], ["O", 0.9867, 0.3766, 0.5026], ["O", 0.6407, 0.9757, 0.6957], ["O", 0.219, 0.2105, 0.0768], ["Mg", 0.5077, 0.4021, 0.2856], ["Mg", 0.3142, 0.0729, 0.6767], ["O", 0.5119, 0.7582, 0.7846], ["Mg", 0.1462, 0.7412, 0.2788], ["Mg", 0.3264, 0.0577, 0.9377], ["Mg", 0.5272, 0.9252, 0.8085], ["O", 0.1881, 0.4893, 0.4307], ["O", 0.0655, 0.849, 0.1587], ["O", 0.7404, 0.1841, 0.041], ["Mg", 0.057, 0.4437, 0.1295], ["Mg", 0.5208, 0.992, 0.0729], ["La", 0.8952, 0.4962, 0.9042], ["Mg", 0.5425, 0.9916, 0.5613], ["O", 0.4348, 0.8632, 0.5235], ["O", 0.9784, 0.1312, 0.0942], ["O", 0.0555, 0.5974, 0.2186], ["Mg", 0.4533, 0.2566, 0.7344], ["Mg", 0.6904, 0.1357, 0.7165], ["O", 0.3004, 0.2115, 0.8156], ["O", 0.6478, 0.6468, 0.4626], ["Mg", 0.5455, 0.5, 0.5528], ["O", 0.1337, 0.4996, 0.9912], ["Mg", 0.731, 0.3733, 0.6464], ["O", 0.7024, 0.5505, 0.9383], ["O", 0.6398, 0.515, 0.6951], ["Mg", 0.6788, 0.8841, 0.2891], ["Mg", 0.411, 0.8945, 0.3465], ["O", 0.7714, 0.2104, 0.5858], ["O", 0.6109, 0.2678, 0.7989], ["Mg", 0.7936, 0.3769, 0.2383], ["O", 0.0708, 0.203, 0.6598], ["Mg", 0.0268, 0.4728, 0.363], ["O", 0.0927, 0.3475, 0.2564], ["O", 0.5339, 0.2537, 0.3704], ["Mg", 0.093, 0.191, 0.2029], ["O", 0.532, 0.7886, 0.2943], ["O", 0.2192, 0.0128, 0.5511], ["Mg", 0.3307, 0.4991, 0.6787], ["Mg", 0.1048, 0.1555, 0.9716], ["O", 0.8504, 0.9473, 0.2973], ["O", 0.6412, 0.0024, 0.4265], ["O", 0.332, 0.5448, 0.8436], ["O", 0.2201, 0.7712, 0.6586], ["O", 0.4106, 0.6171, 0.5729], ["O", 0.8291, 0.0901, 0.8084], ["O", 0.8728, 0.5996, 0.5799], ["Mg", 0.9233, 0.2222, 0.7497], ["Mg", 0.1066, 0.6629, 0.0636], ["O", 0.0173, 0.2716, 0.892], ["Mg", 0.806, 0.9824, 0.4704], ["Mg", 0.6316, 0.633, 0.2797], ["O", 0.8927, 0.4071, 0.0939], ["La", 0.714, 0.7581, 0.9899], ["O", 0.0229, 0.9122, 0.7322], ["O", 0.8643, 0.506, 0.3193], ["O", 0.2625, 0.7124, 0.1298], ["Mg", 0.5893, 0.2364, 0.9775], ["Mg", 0.2485, 0.0982, 0.4063], ["O", 0.2668, 0.2595, 0.4466], ["Mg", 0.0098, 0.9718, 0.0517], ["Mg", 0.3557, 0.1725, 0.1738], ["Mg", 0.1499, 0.2919, 0.7753], ["O", 0.1541, 0.751, 0.9164], ["O", 0.8541, 0.9161, 0.0348], ["Mg", 0.9766, 0.7554, 0.873], ["O", 0.5168, 0.3932, 0.9763], ["O", 0.0837, 0.8207, 0.4214]]}, "structure_after_r2scan": {"lattice_angstrom": [[11.53, 0.098, 0.296], [0.098, 11.308, 0.156], [0.296, 0.156, 11.774]], "sites_fractional": [["Mg", 0.8413, 0.9304, 0.7284], ["O", 0.9807, 0.0595, 0.4614], ["O", 0.4268, 0.3619, 0.6133], ["O", 0.0184, 0.6132, 0.7801], ["O", 0.146, 0.0197, 0.9289], ["O", 0.3298, 0.7553, 0.3826], ["O", 0.4594, 0.1672, 0.0247], ["Mg", 0.3193, 0.5812, 0.4353], ["O", 0.1569, 0.4249, 0.6663], ["Mg", 0.0264, 0.9444, 0.3396], ["O", 0.4034, 0.0592, 0.3023], ["O", 0.6476, 0.0216, 0.1796], ["O", 0.6869, 0.3887, 0.5339], ["O", 0.3605, 0.9485, 0.0684], ["Mg", 0.6815, 0.2506, 0.4498], ["O", 0.5004, 0.6686, 0.0751], ["Mg", 0.7573, 0.0477, 0.953], ["Mg", 0.4149, 0.2435, 0.4977], ["Mg", 0.4163, 0.694, 0.2306], ["Mg", 0.9063, 0.216, 0.4594], ["O", 0.453, 0.1116, 0.6072], ["Mg", 0.3845, 0.7179, 0.6947], ["Mg", 0.5905, 0.5181, 0.0619], ["Mg", 0.174, 0.8983, 0.8069], ["Mg", 0.0677, 0.037, 0.6007], ["Mg", 0.5307, 0.5619, 0.8456], ["Mg", 0.2249, 0.9104, 0.1734], ["Mg", 0.8948, 0.8308, 0.1668], ["O", 0.8571, 0.3758, 0.7438], ["Mg", 0.8923, 0.2653, 0.0223], ["Mg", 0.2375, 0.8329, 0.5013], ["Mg", 0.974, 0.4594, 0.6405], ["Mg", 0.7835, 0.517, 0.4773], ["O", 0.458, 0.5536, 0.3395], ["Mg", 0.8099, 0.09, 0.195], ["Mg", 0.8742, 0.5921, 0.175], ["La", 0.0039, 0.7433, 0.5999], ["O", 0.84, 0.8583, 0.572], ["O", 0.8157, 0.7744, 0.811], ["O", 0.3661, 0.3466, 0.1996], ["Mg", 0.1339, 0.307, 0.5436], ["O", 0.9243, 0.6808, 0.0211], ["La", 0.3598, 0.7683, 0.9734], ["O", 0.6433, 0.4653, 0.2053], ["Mg", 0.2369, 0.3758, 0.3103], ["O", 0.1604, 0.0392, 0.2722], ["La", 0.6964, 0.7188, 0.6565], ["O", 0.6128, 0.9495, 0.9453], ["O", 0.7608, 0.7269, 0.201], ["O", 0.7979, 0.2215, 0.315], ["Mg", 0.1694, 0.5995, 0.8502], ["Mg", 0.4927, 0.7067, 0.4572], ["O", 0.3609, 0.9549, 0.8122], ["Mg", 0.5693, 0.1074, 0.3043], ["La", 0.3239, 0.3773, 0.9977], ["O", 0.9833, 0.3659, 0.494], ["O", 0.6524, 0.9539, 0.6959], ["O", 0.2207, 0.2029, 0.0804], ["Mg", 0.5015, 0.3988, 0.2789], ["Mg", 0.3477, 0.9754, 0.642], ["O", 0.5139, 0.7432, 0.8077], ["Mg", 0.1526, 0.6855, 0.3023], ["Mg", 0.3196, 0.075, 0.9403], ["Mg", 0.5325, 0.9177, 0.8099], ["O", 0.1794, 0.5245, 0.3852], ["O", 0.0605, 0.8598, 0.1554], ["O", 0.7394, 0.2063, 0.0194], ["Mg", 0.0596, 0.4506, 0.1227], ["Mg", 0.5231, 0.0122, 0.0732], ["La", 0.881, 0.5107, 0.8957], ["Mg", 0.57, 0.9903, 0.5616], ["O", 0.4582, 0.8577, 0.5505], ["O", 0.9751, 0.1358, 0.1002], ["O", 0.0391, 0.5982, 0.2131], ["Mg", 0.4444, 0.2343, 0.7289], ["Mg", 0.6978, 0.1215, 0.7056], ["O", 0.2993, 0.2417, 0.8388], ["O", 0.6451, 0.6288, 0.4734], ["Mg", 0.5447, 0.4882, 0.5615], ["O", 0.1579, 0.5125, 0.9991], ["Mg", 0.6955, 0.3787, 0.7006], ["O", 0.6951, 0.574, 0.9378], ["O", 0.6145, 0.5312, 0.7062], ["Mg", 0.687, 0.8794, 0.2814], ["Mg", 0.4535, 0.9077, 0.3739], ["O", 0.7639, 0.1424, 0.5498], ["O", 0.6049, 0.2447, 0.7807], ["Mg", 0.7862, 0.3754, 0.2335], ["O", 0.0709, 0.1928, 0.6663], ["Mg", 0.0134, 0.4694, 0.3538], ["O", 0.0858, 0.3434, 0.2505], ["O", 0.5369, 0.2591, 0.375], ["Mg", 0.0944, 0.1814, 0.204], ["O", 0.5464, 0.7809, 0.3024], ["O", 0.2264, 0.0014, 0.5331], ["Mg", 0.319, 0.4784, 0.674], ["Mg", 0.1067, 0.1741, 0.9759], ["O", 0.8555, 0.9431, 0.293], ["O", 0.6305, 0.9853, 0.4097], ["O", 0.3389, 0.5729, 0.8133], ["O", 0.2367, 0.7995, 0.6687], ["O", 0.4003, 0.6014, 0.5727], ["O", 0.828, 0.0854, 0.8005], ["O", 0.8751, 0.593, 0.5872], ["Mg", 0.9284, 0.2176, 0.7663], ["Mg", 0.0999, 0.695, 0.0761], ["O", 0.0159, 0.2852, 0.8939], ["Mg", 0.8125, 0.9922, 0.4621], ["Mg", 0.6456, 0.6205, 0.2973], ["O", 0.8925, 0.4219, 0.093], ["La", 0.7086, 0.7683, 0.9942], ["O", 0.0189, 0.907, 0.7299], ["O", 0.844, 0.5035, 0.3231], ["O", 0.2592, 0.7294, 0.1599], ["Mg", 0.5913, 0.2591, 0.9513], ["Mg", 0.2517, 0.0906, 0.3936], ["O", 0.2582, 0.2574, 0.4351], ["Mg", 0.0172, 0.974, 0.0347], ["Mg", 0.359, 0.1709, 0.1689], ["Mg", 0.1523, 0.2883, 0.7725], ["O", 0.1499, 0.7615, 0.9187], ["O", 0.8562, 0.9277, 0.0279], ["Mg", 0.9751, 0.7645, 0.8704], ["O", 0.5141, 0.4202, 0.9568], ["O", 0.0916, 0.7991, 0.4204]]}, "run_times": ["r²SCAN and HSE06 on the channel's crystal in our DFT code (8 atoms): 44 s on 16 vCPUs (Intel Xeon).", "melt, quench and vibrations of the glass with PET-MAD, 6 runs (125 atoms): 1,093 to 1,283 s each on 4 vCPUs (Intel Xeon).", "r²SCAN relaxation of the glass in our DFT code, 6 runs (125 atoms): 181 to 916 s each on 16 vCPUs (AMD EPYC, Intel Xeon).", "levels of the glass in our DFT code, once with HSE06 and twice with dielectric-dependent PBE0, 6 runs (125 atoms): 374 to 967 s each on 16 vCPUs (AMD EPYC, Intel Xeon).", "melt and quench of the insulator on the channel with PET-MAD, 10 runs (258 atoms): 1,084 to 1,801 s each on 16 vCPUs (AMD EPYC).", "r²SCAN relaxation of the stack in our DFT code, 10 runs (258 atoms): 306 to 829 s each on 16 vCPUs (Intel Xeon)."]}